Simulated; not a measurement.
{"formula": "NbMnNiIr", "space_group": "Pmmm", "property": "plasma frequency and Fermi velocity", "method": {"name": "r²SCAN", "program": "The DFT code and BoltzTraP2 26.3.1", "known_error": "In our tests on 28 metals, its plasma frequencies missed the measured ones by 13% in the median and were mostly too high, most of all in the magnets Fe and FeSn, at 1.7 and 2.6 times the measured."}, "notes": ["BoltzTraP2 interpolated the bands from 559 irreducible k-points. The sums over the Fermi surface are at 300 K, without spin–orbit coupling. The plasma frequency is Drude's, unscreened. All electrons are taken to have one mean free path λ, which isn't calculated. Correlations that make electrons heavier are left out.", "These are the figures of the magnetic order that is given, and can change much with that order.", "The remaining notes are on the crystal's structure and ground state.", "r²SCAN can give a metal moments that are too large, or that the real one lacks, and can choose the wrong order."], "values": {"plasma_frequency_eV": 4.6, "rms_fermi_velocity_1e5_m_per_s": 4.3, "resistivity_times_mean_free_path_1e-16_ohm_m2": 11.3, "lowest_plasma_frequency_eV": 4.02, "highest_plasma_frequency_eV": 5.28, "resistivity_times_mean_free_path_along_best_axis_1e-16_ohm_m2": 9.22, "resistivity_times_mean_free_path_along_worst_axis_1e-16_ohm_m2": 13.8, "spin_polarisation_of_current_percent": -55}, "structure": {"cell": {"a": 3.807, "b": 3.883, "c": 3.74}, "sites": [["Nb", "1a", 0, 0, 0], ["Mn", "1f", 0.5, 0.5, 0], ["Ni", "1g", 0, 0.5, 0.5], ["Ir", "1d", 0.5, 0, 0.5]], "relaxed_in": "r²SCAN", "starting_structure": "a calculated one from the Alexandria database"}, "ground_state": {"method": "r²SCAN", "program": "dft", "energy_above_hull_meV_per_atom": 75, "magnetic_order": "ferromagnetic"}, "notes_on_the_results": {"notes": ["The plasma frequency is 5.28 eV along c, 4.41 along a and 4.02 along b, with a root mean square of 4.60.", "The resistivity times λ is 9.22 × 10⁻¹⁶ Ω m² along c, 11.8 along a and 13.8 along b, with a harmonic mean of 11.3.", "The mean plasma frequency is 2.17 eV for the majority spin and 4.05 eV for the minority spin, which add in squares. In these sums the two spins have 0.07 and 0.54 states per eV and atom, with root-mean-square velocities of 6.17 and 4.02 × 10⁵ m/s. With one relaxation time, the current's spin polarisation is 55%, in favour of the minority spin."]}, "run_times": {"this_property": ["r²SCAN single point with band energies, 3 runs (4 atoms, 3,744 k-points, spin-polarised): from 10 s (bands at 225 k-points) to 20 s (bands at 559 k-points) on 16 vCPUs (AMD EPYC), summing to 46 s.", "BoltzTraP2, band interpolation and Boltzmann transport, 2 runs (4 atoms, 10 bands): 16 s (225 irreducible k-points) and 23 s (559 irreducible k-points) on 4 vCPUs (AMD EPYC).", "Together these used 15 vCPU-minutes."]}}